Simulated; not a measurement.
{"formula": "Pb2B5O9Br", "space_group": "Pnn2", "property": "Bader charges", "method": {"name": "r²SCAN, with Bader's analysis of the density", "program": "our DFT code", "known_error": "In our tests on over 100 crystals, our DFT code's and VASP's mean charges of an element differed by 0.01 e in the median, and by about 0.3 e at most, in perchlorates, where our DFT code's match a calculation with all the electrons."}, "notes": ["A Bader charge is not an oxidation state: in a salt it's usually smaller, and in an alloy it also counts how the atoms share the space.", "Our own script averages the atoms' charges, and gives any maximum of the density on a bond between two like atoms of a non-metal or metalloid to those atoms.", "The values leave out spin–orbit coupling.", "The remaining notes are on the crystal's structure and ground state.", "The gap in r²SCAN is typically 20 to 30% too narrow, by our tests.", "With spin–orbit coupling a gap in r²SCAN is usually too narrow, so it needn't be nearer the real one than the gap without."], "caution": "The crystal's structure or ground state is in some doubt; see the notes after the results.", "values": {"mean_charges_e": {"Pb": 1.46, "B": 2.43, "O": -1.61, "Br": -0.61}, "mean_basin_volumes_Å3": {"Pb": 22.0, "B": 1.3, "O": 14.1, "Br": 35.0}}, "structure": {"cell": {"a": 11.478, "b": 11.56, "c": 6.543}, "sites": [["Pb", "4c", 0.0438, 0.2432, 0], ["Pb", "4c", 0.2363, 0.4719, 0.3361], ["B", "4c", 0.0052, 0.7502, 0.479], ["B", "4c", 0.1787, 0.7296, 0.7035], ["B", "4c", 0.2014, 0.819, 0.3519], ["B", "4c", 0.217, 0.2121, 0.5366], ["B", "4c", 0.2329, 0.0421, 0.3141], ["O", "4c", 0.0519, 0.7176, 0.6623], ["O", "4c", 0.0751, 0.7917, 0.3265], ["O", "4c", 0.1107, 0.2642, 0.4394], ["O", "4c", 0.186, 0.7617, 0.919], ["O", "4c", 0.2123, 0.0833, 0.5067], ["O", "4c", 0.2254, 0.9302, 0.2553], ["O", "4c", 0.226, 0.2307, 0.7537], ["O", "4c", 0.2287, 0.8205, 0.5728], ["O", "4c", 0.2375, 0.6192, 0.6613], ["Br", "2a", 0, 0, 0.8452], ["Br", "2b", 0, 0.5, 0.0955]], "relaxed_in": "r²SCAN", "starting_structure": "a measured one from the Crystallography Open Database"}, "ground_state": {"method": "r²SCAN", "program": "our DFT code", "energy_above_hull_meV_per_atom": 0, "magnetic_order": "none"}, "notes_on_the_results": {"notes": ["The basins leave out 2% of the cell, where the density is under 0.001 electrons per bohr³.", "The remaining notes are on the crystal's structure and ground state.", "The ground state's band edges weren't searched for again with spin–orbit coupling, so its gap with that may be too wide."]}, "run_times": {"this_property": ["Our DFT code, r²SCAN single point with Bader charges (68 atoms, 54 k-points): 3.1 min on 16 vCPUs (Intel Xeon)."]}}